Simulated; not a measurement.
{"material": "amorphous Zn₄₆In₂₆Si₁₅Mg₁₃ oxide", "nominal_atomic_percent": {"In": 11.4, "Mg": 5.7, "O": 56.14, "Si": 6.58, "Zn": 20.18}, "how_its_cells_were_made": "The learned potential PET-MAD-S 1.6 cooled 6 melts of about 102 atoms (starting temperature 3000 to 3300 K) at 65 to 72 K/ps, with its pressure corrected to DFT's, to 45% of their starting temperature, and then to 300 K in a few ps. VASP, in r²SCAN+rVV10 without spin, then relaxed each glass's atoms and volume at 0 K. Springs kept the hot anions from pairing. So fast a quench leaves more disorder than a real glass has, and the composition may really crystallise or unmix.", "cell": "Number 1 of 6. One cell's values scatter about the glass's.", "atoms_in_the_cell": {"In": 12, "Mg": 6, "O": 59, "Si": 7, "Zn": 21}, "structure": {"method": "A learned potential's quench, last relaxed in r²SCAN+rVV10 by our DFT code.", "cubic_cell_side_angstrom": 10.809, "positions_angstrom": {"In": [[3.76, 7.4, 1.11], [10.08, 7.69, 9.14], [6.06, 8.07, 6.77], [8.91, 9.39, 1.37], [10.13, 1.67, 0.09], [5.51, 9.87, 10.6], [9.26, 2.14, 7.85], [1.7, 10.17, 0.6], [4.2, 4.95, 9.47], [4.45, 0.31, 5.64], [5.04, 2.58, 3.53], [1.83, 2.01, 2.8]], "Mg": [[10.78, 6.44, 5.92], [9.5, 4.89, 9.17], [5.72, 5.72, 4.4], [7.04, 10.4, 4.11], [6.97, 7.07, 9.78], [0.54, 10.63, 8.31]], "O": [[3.34, 1.96, 4.67], [8.21, 0.6, 2.73], [9.98, 5.11, 4.85], [5.09, 9.58, 3.81], [2.71, 10.13, 5.05], [10.52, 10.62, 0.92], [4.65, 0.76, 9.96], [0.79, 2.74, 1.06], [8.89, 2.13, 5.83], [2.62, 4.69, 6.93], [6.54, 7.55, 4.66], [6.39, 8.88, 9.02], [8.26, 4.16, 7.76], [3.01, 9.29, 7.79], [1.01, 8.81, 9.35], [8.61, 8.02, 10.55], [10.56, 6.1, 7.81], [10.73, 5.32, 2.27], [2.21, 8.62, 2.04], [5.25, 6.29, 10.74], [6.15, 4.23, 2.98], [1.72, 0.67, 9.68], [7.44, 8.84, 2.83], [1.88, 6.84, 5.62], [6.84, 4.79, 5.72], [8.66, 10.34, 5.37], [5.35, 8.74, 1.46], [7.47, 10.75, 0.33], [2.81, 6.77, 9.0], [7.25, 1.33, 8.21], [2.98, 0.49, 1.8], [5.2, 3.29, 10.38], [10.37, 3.14, 9.31], [0.3, 9.73, 6.5], [7.93, 5.96, 2.36], [0.5, 0.82, 3.83], [4.07, 1.6, 7.34], [8.96, 8.9, 7.67], [4.36, 6.83, 6.52], [2.38, 5.9, 1.49], [2.28, 4.14, 9.65], [10.7, 5.98, 10.42], [3.82, 5.12, 4.63], [7.95, 5.32, 10.35], [3.54, 3.16, 2.13], [9.66, 0.46, 9.07], [8.12, 2.48, 0.82], [9.97, 7.88, 2.3], [1.31, 3.82, 3.9], [9.64, 7.87, 5.3], [3.38, 8.95, 10.37], [6.07, 10.05, 6.4], [9.5, 3.18, 3.29], [1.12, 1.68, 7.17], [6.97, 6.48, 7.84], [5.83, 1.43, 1.84], [6.16, 1.31, 4.76], [5.54, 4.23, 7.98], [5.05, 6.85, 2.84]], "Si": [[5.87, 8.3, 3.12], [10.63, 4.35, 3.55], [6.86, 4.93, 7.35], [9.55, 9.23, 6.16], [2.59, 8.36, 9.07], [7.36, 1.14, 1.46], [3.21, 5.88, 5.94]], "Zn": [[3.25, 9.89, 3.16], [4.2, 1.93, 0.7], [7.26, 0.92, 6.32], [8.0, 4.01, 2.54], [6.14, 5.69, 1.58], [2.76, 2.82, 6.35], [8.56, 7.35, 3.73], [3.34, 0.35, 8.6], [2.86, 4.8, 3.0], [5.52, 2.16, 8.63], [2.16, 8.67, 6.09], [7.88, 10.25, 8.83], [6.99, 3.75, 10.55], [1.44, 5.45, 8.45], [9.5, 1.28, 4.11], [1.48, 2.51, 9.02], [9.28, 6.32, 0.99], [0.89, 7.15, 2.18], [1.19, 0.57, 5.55], [1.08, 4.62, 0.55], [8.56, 3.97, 5.49]]}}, "density": {"method": "The volume that VASP's r²SCAN+rVV10 gave after the learned potential's quench.", "known_error": "It was 4% from the measured density (root mean square) in 45 oxide glasses and dense films.", "g_per_cm3": 5.31}, "thermal_conductivity": {"method": "Calculated by the harmonic theory of Allen and Feldman, in r²SCAN+rVV10 without spin, by our plane-wave PAW DFT code. That relaxed the cell's atoms again at its volume, to 0.003 eV/Å, and found its force constants by perturbation theory, at 500 eV and Γ. They were interpolated to 4×4×4 wavevectors, with the long-ranged forces of the Born charges. A mode's diffusivity sums its couplings to the others by the heat flux, and we gave that sum's delta function a Gaussian's standard deviation of 1 meV, which is four spacings of the lower half of the modes. The modes have Bose–Einstein statistics, and the structure is frozen at every temperature. Anharmonicity, the long free paths of sound waves, any electrons' heat and a film's interfaces are left out.", "known_error": "It usually reads low, and it failed its check on films. For about 55 bulk oxide glasses at room temperature, it gave a median 0.8 of the measured value, and 0.65 to 1.1 for eight in ten. About a quarter of those were measured as diffusivities, which we multiplied by our own heat capacities. For 19 oxide and nitride films the median was 0.8 too, but that range was 0.5 to 1.6, and it predicted the changes between one laboratory's films no better than assuming none. In–Zn and In–Ga–Zn oxides read 0.45 to 0.75, and no oxide of Hf or Zr could be checked. Other temperatures are nearly unchecked, and the cold values can be much lower still, as Si₃N₄'s was at 100 K.", "at_300_k_w_per_m_k": 0.765, "along_x_y_and_z_at_300_k_w_per_m_k": [0.771, 0.77, 0.753], "by_temperature_w_per_m_k": {"100 K": 0.438, "150 K": 0.572, "200 K": 0.662, "250 K": 0.723, "300 K": 0.765, "400 K": 0.816, "500 K": 0.844, "600 K": 0.861}}, "dielectric_response": {"method": "Perturbation theory in r²SCAN+rVV10 by our DFT code, on a shifted 2×2×2 mesh, with the ions' part from the harmonic modes at Γ. One soft mode can dominate that part in a cell.", "known_error": "These weren't themselves checked against measurements. In 356 oxide cells both constants were a median 2% above those of a method in VASP, whose static constant erred by about 25% against measured oxides. That one was 1.6 to 1.8 times too high for five of nine films with much La or Zr, and only 0.4 to 0.6 of the four highest measured constants, those of Nb₂O₅, SrTa₂O₆, LaLuO₃ and a bismuth borate.", "electronic_dielectric_constant": 3.75, "static_dielectric_constant": 14.1, "mean_born_charges_e": {"In": 3.17, "Mg": 2.04, "O": -1.99, "Si": 3.23, "Zn": 2.12}}, "run_times": ["r²SCAN+rVV10 relaxation, perturbation theory with a field and Allen–Feldman sums in our DFT code (105 atoms): 609 s on 16 vCPUs (AMD EPYC)."]}